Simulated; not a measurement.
{"formula": "Sc2BiTe", "space_group": "Pbcm", "property": "orbital make-up of the electronic states", "method": {"name": "r²SCAN+rVV10, with Löwdin's projections of the states", "program": "our DFT code", "known_error": "In our tests on 61 crystals, our DFT code and VASP agreed within 0.05 eV on a centre and 1 point on a share nine times in ten, but another choice of orbitals often changes a share by 10 to 60% of itself, and typically moves a centre by 0.1 eV, or by 0.3 for an early metal's d and 0.7 for a metal's p."}, "notes": ["Our DFT code projects the states on free atoms' orbitals, made orthogonal by Löwdin's method, and our own script averages over energy, so counts and shares are approximate.", "A shell's centre is the mean energy of the middle 80% of its filled states, over all its element's atoms, and its marks are the means around their 10% and 90% points. Its count includes its share of the bonds, so a formally empty shell has one too.", "Energies are from the Fermi level, and states are counted down to −17 eV. A shell may have gaps between its marks, so its centre is a mean and needn't be a level. Weight in a distant band can pull a mark far out, and the centre too.", "Densities of states are of both spins, and are converged to about 5%, except beside narrow peaks and in dips. Those at the Fermi level are averaged over about 0.1 eV, so beside a steep edge they take in its tail.", "The rest of the states lies in shells that aren't named, such as most elements' outer s, or in no orbital, as between the atoms. Most metals' empty p shells aren't projected on, so their neighbours' counts and shares take in part of that weight.", "The d shell of Sc is wide enough to take in part of the neighbours' states, so its weight in the filled states and at the Fermi level can be too high.", "These states are calculated without spin–orbit coupling, which would split Bi 6p and Te 5p."], "values": {"filled_shells": {"Sc 3d": {"electrons_per_atom": 1.9, "centre_eV": -2.42, "lower_mark_eV": -6.8, "upper_mark_eV": -0.2}, "Bi 6s": {"electrons_per_atom": 1.7, "centre_eV": -11.28, "lower_mark_eV": -11.7, "upper_mark_eV": -10.5}, "Bi 6p": {"electrons_per_atom": 4.0, "centre_eV": -2.72, "lower_mark_eV": -4.7, "upper_mark_eV": -1.7}, "Te 5s": {"electrons_per_atom": 1.7, "centre_eV": -12.59, "lower_mark_eV": -13.0, "upper_mark_eV": -11.7}, "Te 5p": {"electrons_per_atom": 4.7, "centre_eV": -4.28, "lower_mark_eV": -5.5, "upper_mark_eV": -2.8}}, "states_at_the_fermi_level_per_eV_per_atom": 0.49, "mean_states_per_eV_per_atom_in_ranges_from_the_fermi_level": {"−1.5 to 0 eV": 0.23, "−0.3 to 0 eV": 0.45, "0 to 0.3 eV": 0.55, "0 to 1.5 eV": 1.22}, "shares_at_the_fermi_level_percent": {"Sc 3d": 87, "Bi 6p": 4, "Te 5p": 2, "the rest": 6}, "states_at_the_fermi_level_per_eV_per_atom_of_its_element": {"Sc 3d": 0.85, "Bi 6s": 0.002, "Bi 6p": 0.086, "Te 5s": 0.002, "Te 5p": 0.047}}, "structure": {"cell": {"a": 8.436, "b": 7.302, "c": 6.858}, "sites": [["Sc", "4c", 0.1257, 0.25, 0], ["Sc", "4c", 0.6237, 0.25, 0], ["Bi", "4d", 0.3737, 0.0831, 0.25], ["Te", "4d", 0.1239, 0.5837, 0.25]], "relaxed_in": "r²SCAN+rVV10", "starting_structure": "a calculated one from the Open Quantum Materials Database"}, "ground_state": {"method": "r²SCAN+rVV10", "program": "our DFT code", "energy_above_hull_meV_per_atom": 0, "magnetic_order": "none"}, "notes_on_the_results": {"notes": ["Within 1.5 eV of the Fermi level the density of states, per eV and atom and averaged over about 0.1 eV, is highest (2.46) at the upper end of that range. Within 1.5 eV of the Fermi level it is lowest (0.062) at −0.90 eV."]}, "run_times": {"this_property": ["Our DFT code, r²SCAN+rVV10 single point with density of states (16 atoms, 5×5×5 k-mesh, 720-point k-mesh for the density of states): 52 s on 16 vCPUs (AMD EPYC)."]}}